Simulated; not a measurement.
{"formula": "Y3MgAl8", "space_group": "R3m", "property": "optical response and colour of a metal", "method": {"name": "r²SCAN", "program": "dft", "known_error": "In our tests on 21 metals, its reflectance near 633 nm missed the measured one by 4 percentage points in the median, but by 19 to 28 in copper, TiN and AuAl₂, and in an earlier test by 38 in VN."}, "notes": ["The spectrum is that of independent particles, without local fields or spin–orbit coupling. The free electrons' damping isn't calculated, but taken as 0.1 eV. The transitions between bands are smeared by 0.1 eV, and their lifetimes, which would smooth peaks and dips, are left out.", "A reflectance is a flat surface's at normal incidence, and the colour is that of its mirror reflection in daylight. They and ε are means over polarisations. The film is free-standing and has that mean ε, and the sunlight is AM1.5G. The sphere is far smaller than the wavelength, and a value for a range is a mean over photon energy.", "The lowest plasmon is taken as the first energy at which ε₁ rises through zero with an ε₂ under 2, or under 5 if that zero is sharp. The strongest peak of energy loss can lie far higher. Over 8 eV ε₁ often grazes zero, so the plasmon can be many eV wide, and another zero could have counted. Its energy hasn't been tested against measurement."], "values": {"unscreened_plasma_energy_of_free_electrons_eV": 3.28, "least_unscreened_plasma_energy_over_polarisations_eV": 2.87, "polarisation_of_plasmon_and_onset": "across c", "lowest_plasmon_eV": 14.4, "interband_onset_eV": null, "reflectance_percent": {"450 nm": 60, "550 nm": 65, "633 nm": 63, "650 nm": 62}, "permittivity_at_633_nm": {"ε1": -0.91, "ε2": 35}, "interband_ε2": {"0.5 eV": 98, "0.75 eV": 57, "1 eV": 35, "1.25 eV": 27, "1.5 eV": 32, "2 eV": 34, "3 eV": 18, "5 eV": 6.3}, "plasmonic_quality_−ε1/ε2_at_633_nm": 0.03, "colour_CIELAB": {"L*": 84, "a*": -2, "b*": 3, "C*": 4}, "sunlight_absorbed_by_an_opaque_piece_percent": 37, "daylight_through_a_10_nm_film_percent": 14, "width_of_hyperbolic_range_eV": 0.0, "absorption_of_a_small_sphere_in_water_um2_per_um3": {"400 to 700 nm": 11, "700 to 1350 nm": 4.4}, "mean_interband_ε2_from_800_to_2500_nm": 45}, "structure": {"cell": {"a": 5.526, "c": 26.926}, "sites": [["Y", "3a", 0, 0, 0], ["Y", "3a", 0, 0, 0.1275], ["Y", "3a", 0, 0, 0.504], ["Mg", "3a", 0, 0, 0.6276], ["Al", "3a", 0, 0, 0.314], ["Al", "3a", 0, 0, 0.8145], ["Al", "9b", 0.1662, 0.8338, 0.3974], ["Al", "9b", 0.1676, 0.8324, 0.8977]], "relaxed_in": "r²SCAN", "starting_structure": "a calculated one from the Alexandria database"}, "ground_state": {"method": "r²SCAN", "program": "dft", "energy_above_hull_meV_per_atom": 23, "magnetic_order": "none"}, "notes_on_the_results": {"notes": ["The free electrons' plasma energy is 3.28 eV (3.5 across c and 2.9 along c). The plasmon is given for light polarised across c, where the crystal conducts best. That polarisation's ε₁ first rises through zero at 1.23 eV, but with an ε₂ of 28 that is too damped to count as a plasmon. The lowest zero that is sharp, or has little loss, is the plasmon at 14.40 eV.", "Up to 8 eV, the mean ε₂ of the transitions between bands has a local peak of 35 at 1.9 eV. For light polarised across c, the ε₂ of the transitions between bands is already over 1 at 0.3 eV, the lowest energy that is looked at, so no onset is given. A clear window, in which it stays under 1 just above the plasmon, is looked for only where the plasmon lies under 5 eV.", "The absorption of a small sphere of it in water has no strong, clear peak between 0.5 and 5 eV, but rises to 64 μm² per μm³ by 5 eV. The sphere's plasmon needs ε₁ near −3.5 and a small ε₂."]}, "run_times": {"this_property": ["r²SCAN single point with independent-particle optics (12 atoms, 256 k-points, 120 bands, k·p interpolation between the k-points): 93 s on 4 vCPUs (AMD EPYC)."]}}